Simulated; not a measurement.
{"material": "amorphous SiO₂/largely crystalline HfO₂ with an oxide layer of 50% Ge and 50% Sr", "family": "dipole layers between amorphous silica and largely crystalline hafnia", "design": {"dopant": "Ge", "codopant": "Sr", "share": 50}, "added_cations_1e14_per_cm2": {"Ge": 3.63, "Sr": 3.63}, "method": "Learned potentials made this structure. NEP89 quenched the two films, and PET-MAD relaxed them, and then, with every mass set to 25 u, melted the middle of the stack at 5000 K, held it at 3200 K for 4.5 ps, cooled it to 1400 K in 9 ps and then to 100 K, and relaxed it. r²SCAN at 500 eV (PAW, Γ point, dipole correction) then relaxed it for up to 12 steps, towards 0.12 eV/Å. Atoms tagged 0 stayed where the potentials put them, and those tagged 2 moved as one body. The undoped stacks' and crystalline oxides' values were calculated beforehand in the DFT code, with the same PAW files. A threshold shift is the vacuum step of a blank, which is the same stack with a layer of HfO₂, less this stack's.", "check_against_measurements": "This method missed its check: for six elements, differences between mean shifts were 0.32 V off, where 0.25 was allowed and predicting no change gives 0.44. That supports a large change's direction, and not its size. The other quantities are unchecked. No measured shift was compared for Ge. Measured with Sr alone, in other stacks: the most negative of five caps of unknown dose (Kirsch et al., Applied Physics Letters, 2008), whose shifts were 0.25 to 0.6 V in size (Sivasubramani et al., VLSI Symposium 2007).", "limits": "There is no silicon channel, gate metal or fixed charge, and the layer was put at the interface by hand. The potentials have no explicit long-range electrostatics. PET-MAD's energies favour large dipoles more than r²SCAN's do, so it probably exaggerates differences between layers. The slab's free faces can set its gap. The melt's height is fixed by an assumed volume for each oxide, which the added thickness mostly repeats.", "note": "This is one small glass. Its step scatters from glass to glass by 0.6 to 1.2 V, depending on the layer, so only the mean of many is a prediction. A state's shares are as the DFT code divides it among the atoms, and another division would give other shares.", "zero_of_the_shifts": "The blank only adds HfO₂ to HfO₂, which should shift nothing, yet its vacuum step lies 0.26 ± 0.05 V from that of the stack with no layer, for an unknown cause. So the zero of these shifts is unsure by about that much, and those from the blank were mostly more negative than the measured ones.", "threshold_shift_of_all_cells_V": {"mean": -0.64, "standard_error": 0.074, "cells": 128, "mean_from_the_stack_with_no_layer": -0.375}, "r2SCAN": {"vacuum_step_hafnia_less_silica_eV": -0.833, "slab_gap_eV": 4.296, "highest_filled_state_shares": {"Si": 0.0, "O": 0.95, "Hf": 0.03, "Ge": 0.01, "Sr": 0.0}, "lowest_empty_state_shares": {"Si": 0.06, "O": 0.66, "Hf": 0.14, "Ge": 0.1, "Sr": 0.05}, "threshold_shift_V": -0.559, "largest_force_left_eV_per_angstrom": 0.076, "dopants": {"Ge": {"effective_coordination_number": 3.97, "oxygen_bond_angstrom": 1.761, "share_of_its_oxygens_on_Si": 0.07, "share_of_its_oxygens_on_Hf": 0.8}, "Sr": {"effective_coordination_number": 5.73, "oxygen_bond_angstrom": 2.579, "share_of_its_oxygens_on_Si": 0.3, "share_of_its_oxygens_on_Hf": 0.65}}, "Si_O_Si_bridges": 46, "oxygens_on_one_Si": 4, "O_O_bonds": 0}, "structure_from_the_learned_potentials": {"cell_angstrom": [10.5, 10.5, 29.0], "elements": "Si O O O O O O O O O Si Si O Si O O O O O Si O O Si Si Si O O Si O O O O O Si Si Si Si O O O Si O Si O O Si O Si O O O O O O O Si Si O O Si O Si Si O O Si O O O O O Si Hf Hf O Hf Hf O O O Hf O Hf O O O O O O O O O O O Hf Hf O O O O O O O O O O O Hf O O O Hf O Hf Hf O Hf O O Hf O Hf Hf O O Hf O O Hf O O Hf Hf O Hf O O O Hf O Hf O O Hf O Ge O Sr O Ge O Ge O O Sr Sr O Ge O O O Sr O O", "tags": "01001000000011111010000110011010001111010101011010101011001001100001111011121212221222222221112211222112122112121211121212221112211121211112122111111111111111111111", "positions_angstrom": [[1.001, 0.464, 6.25], [0.785, 9.162, 9.941], [0.733, 9.462, 5.623], [10.414, 1.648, 5.908], [2.531, 8.845, 11.932], [9.079, 9.995, 8.587], [3.467, 5.588, 7.462], [7.79, 6.24, 5.262], [2.524, 7.428, 5.636], [0.857, 7.606, 7.574], [3.625, 1.691, 6.713], [9.263, 5.832, 5.844], [8.707, 1.337, 12.318], [3.885, 9.15, 12.769], [6.074, 1.784, 12.326], [7.598, 3.816, 12.263], [7.451, 6.448, 11.893], [1.061, 4.887, 7.811], [0.018, 9.91, 12.296], [0.24, 6.236, 8.204], [2.949, 3.075, 7.2], [9.174, 3.035, 7.941], [0.988, 7.881, 5.972], [8.128, 5.116, 11.392], [3.241, 4.375, 11.243], [4.939, 6.402, 5.313], [7.831, 2.153, 5.884], [10.264, 1.008, 11.907], [0.308, 6.3, 9.778], [4.55, 7.909, 7.394], [4.604, 1.49, 10.281], [6.599, 3.22, 7.941], [0.977, 0.293, 7.855], [2.572, 4.368, 8.074], [7.499, 2.291, 11.734], [0.078, 10.398, 9.138], [0.494, 5.887, 11.318], [7.258, 9.085, 10.475], [10.41, 6.859, 5.252], [5.239, 8.436, 12.128], [3.802, 6.824, 6.429], [7.707, 2.274, 10.125], [9.294, 2.764, 6.318], [8.014, 4.763, 9.775], [5.089, 1.95, 6.046], [5.719, 8.453, 10.596], [2.949, 4.1, 9.635], [7.906, 3.385, 8.918], [0.795, 1.877, 12.751], [3.947, 0.714, 7.947], [4.015, 0.28, 12.693], [9.305, 6.053, 7.468], [10.459, 1.072, 10.279], [6.349, 5.993, 7.424], [1.788, 5.032, 11.724], [4.507, 1.63, 11.887], [7.565, 9.588, 8.917], [6.233, 4.165, 5.487], [0.353, 7.404, 11.961], [6.339, 5.727, 5.817], [6.504, 0.295, 8.692], [4.942, 0.396, 9.149], [0.988, 8.833, 11.514], [2.498, 0.951, 5.802], [7.126, 8.416, 7.898], [6.422, 2.822, 6.354], [9.533, 4.225, 5.592], [9.722, 5.045, 11.768], [5.673, 7.118, 9.71], [3.427, 2.863, 12.094], [4.669, 9.463, 9.86], [5.906, 7.376, 8.129], [1.735, 2.978, 19.68], [8.903, 2.82, 19.567], [9.133, 6.068, 14.497], [8.717, 7.215, 23.32], [5.198, 8.84, 19.56], [1.713, 8.469, 21.735], [3.43, 1.962, 19.479], [1.716, 0.494, 21.93], [3.466, 9.881, 22.219], [5.216, 8.469, 21.737], [8.382, 7.487, 16.134], [10.469, 6.065, 23.743], [3.466, 3.258, 23.69], [8.716, 5.742, 21.933], [10.466, 8.505, 23.692], [5.214, 3.218, 21.734], [6.962, 3.257, 23.689], [6.965, 8.507, 23.695], [3.467, 0.818, 23.744], [10.372, 9.238, 20.105], [3.443, 4.472, 20.07], [8.17, 8.941, 17.676], [3.466, 4.63, 22.219], [10.466, 9.88, 22.221], [1.552, 6.84, 14.28], [6.535, 1.491, 15.987], [10.467, 3.256, 23.688], [6.965, 0.818, 23.748], [1.716, 3.22, 21.734], [1.325, 9.791, 18.038], [10.471, 4.336, 20.159], [3.467, 6.067, 23.746], [3.429, 9.767, 20.124], [8.715, 8.469, 21.737], [5.218, 0.493, 21.929], [0.12, 10.228, 16.475], [5.193, 5.083, 18.364], [5.215, 5.744, 21.93], [3.757, 7.513, 19.119], [6.966, 9.88, 22.223], [1.424, 6.736, 18.983], [1.718, 7.214, 23.317], [5.06, 3.197, 19.388], [9.659, 8.908, 15.351], [7.182, 0.462, 17.621], [8.715, 0.493, 21.934], [2.011, 9.396, 15.653], [5.217, 1.965, 23.317], [6.599, 7.293, 19.479], [8.716, 1.965, 23.319], [5.216, 7.215, 23.319], [6.964, 6.068, 23.743], [0.105, 1.825, 19.558], [1.791, 2.504, 14.362], [1.744, 4.267, 18.07], [10.467, 0.817, 23.744], [1.717, 1.966, 23.317], [9.017, 6.566, 19.163], [7.043, 9.764, 20.092], [1.781, 8.631, 19.572], [6.965, 4.63, 22.219], [7.043, 1.939, 19.023], [10.467, 4.63, 22.218], [1.03, 1.352, 15.681], [7.084, 4.423, 19.941], [3.241, 6.674, 16.447], [8.565, 8.424, 19.625], [1.719, 5.744, 21.927], [10.442, 5.418, 18.398], [3.462, 8.508, 23.689], [8.715, 3.219, 21.735], [3.225, 5.804, 18.281], [4.706, 2.704, 17.456], [5.234, 2.718, 15.775], [3.907, 8.304, 14.15], [8.3, 3.716, 15.663], [0.79, 4.149, 14.834], [2.604, 7.836, 15.303], [5.968, 4.072, 15.044], [6.864, 5.739, 18.715], [9.199, 3.84, 17.92], [9.078, 0.87, 17.138], [8.55, 8.281, 13.022], [5.61, 6.088, 13.615], [5.398, 9.932, 17.904], [0.303, 5.839, 14.959], [4.435, 5.259, 11.7], [10.456, 6.363, 16.609], [7.056, 7.793, 14.832], [3.326, 0.566, 17.259], [3.689, 2.222, 15.028], [7.493, 5.845, 17.088]]}, "structure_after_r2SCAN": {"cell_angstrom": [10.5, 10.5, 29.0], "elements": "Si O O O O O O O O O Si Si O Si O O O O O Si O O Si Si Si O O Si O O O O O Si Si Si Si O O O Si O Si O O Si O Si O O O O O O O Si Si O O Si O Si Si O O Si O O O O O Si Hf Hf O Hf Hf O O O Hf O Hf O O O O O O O O O O O Hf Hf O O O O O O O O O O O Hf O O O Hf O Hf Hf O Hf O O Hf O Hf Hf O O Hf O O Hf O O Hf Hf O Hf O O O Hf O Hf O O Hf O Ge O Sr O Ge O Ge O O Sr Sr O Ge O O O Sr O O", "tags": "01001000000011111010000110011010001111010101011010101011001001100001111011121212221222222221112211222112122112121211121212221112211121211112122111111111111111111111", "positions_angstrom": [[1.001, 0.464, 6.25], [0.762, 9.198, 9.93], [0.733, 9.462, 5.623], [10.414, 1.648, 5.908], [2.52, 8.92, 11.872], [9.079, 9.995, 8.587], [3.467, 5.588, 7.462], [7.79, 6.24, 5.262], [2.524, 7.428, 5.636], [0.857, 7.606, 7.574], [3.625, 1.691, 6.713], [9.263, 5.832, 5.844], [8.677, 1.36, 12.301], [3.839, 9.243, 12.753], [6.054, 1.832, 12.313], [7.586, 3.857, 12.242], [7.4, 6.508, 11.831], [1.061, 4.887, 7.811], [0.039, 10.003, 12.286], [0.24, 6.236, 8.204], [2.949, 3.075, 7.2], [9.174, 3.035, 7.941], [0.988, 7.881, 5.972], [8.098, 5.169, 11.378], [3.222, 4.444, 11.239], [4.939, 6.402, 5.313], [7.831, 2.153, 5.884], [10.243, 1.084, 11.876], [0.291, 6.306, 9.774], [4.55, 7.909, 7.394], [4.612, 1.517, 10.259], [6.599, 3.22, 7.941], [0.977, 0.293, 7.855], [2.572, 4.368, 8.074], [7.478, 2.331, 11.721], [0.066, 10.428, 9.133], [0.464, 5.942, 11.326], [7.236, 9.096, 10.474], [10.41, 6.859, 5.252], [5.185, 8.492, 12.13], [3.802, 6.824, 6.429], [7.691, 2.282, 10.116], [9.294, 2.764, 6.318], [8.019, 4.77, 9.765], [5.089, 1.95, 6.046], [5.688, 8.46, 10.602], [2.942, 4.147, 9.636], [7.906, 3.385, 8.918], [0.72, 2.046, 12.682], [3.947, 0.714, 7.947], [3.983, 0.367, 12.68], [9.305, 6.053, 7.468], [10.435, 1.124, 10.247], [6.349, 5.993, 7.424], [1.751, 5.067, 11.738], [4.489, 1.695, 11.858], [7.565, 9.588, 8.917], [6.233, 4.165, 5.487], [0.32, 7.474, 11.923], [6.339, 5.727, 5.817], [6.504, 0.295, 8.692], [4.943, 0.404, 9.149], [0.972, 8.895, 11.502], [2.498, 0.951, 5.802], [7.126, 8.416, 7.898], [6.422, 2.822, 6.354], [9.533, 4.225, 5.592], [9.685, 5.121, 11.792], [5.65, 7.131, 9.706], [3.427, 2.934, 12.031], [4.656, 9.475, 9.852], [5.906, 7.376, 8.129], [1.389, 3.369, 19.643], [8.566, 3.243, 19.55], [8.882, 6.414, 14.413], [8.381, 7.625, 23.281], [4.864, 9.233, 19.533], [1.377, 8.879, 21.697], [3.091, 2.381, 19.403], [1.38, 0.904, 21.891], [3.13, 10.291, 22.18], [4.88, 8.879, 21.699], [8.12, 7.807, 16.052], [10.133, 6.475, 23.704], [3.13, 3.668, 23.652], [8.38, 6.152, 21.895], [10.13, 8.915, 23.653], [4.878, 3.628, 21.695], [6.626, 3.667, 23.651], [6.629, 8.917, 23.656], [3.131, 1.228, 23.705], [10.046, 9.652, 20.064], [3.101, 4.866, 20.035], [7.966, 9.341, 17.622], [3.13, 5.04, 22.18], [10.13, 10.29, 22.183], [1.332, 7.063, 14.271], [6.174, 1.696, 15.951], [10.131, 3.666, 23.65], [6.629, 1.228, 23.71], [1.38, 3.63, 21.695], [0.997, 10.166, 17.964], [10.141, 4.74, 20.125], [3.131, 6.477, 23.708], [3.099, 10.185, 20.076], [8.379, 8.879, 21.699], [4.882, 0.904, 21.891], [-0.164, 10.547, 16.363], [4.857, 5.507, 18.367], [4.879, 6.154, 21.892], [3.404, 7.941, 19.069], [6.63, 10.29, 22.185], [1.073, 7.144, 18.957], [1.382, 7.624, 23.279], [4.721, 3.624, 19.348], [9.441, 9.199, 15.257], [6.915, 0.757, 17.582], [8.379, 0.903, 21.896], [1.794, 9.678, 15.583], [4.881, 2.375, 23.279], [6.272, 7.702, 19.459], [8.38, 2.375, 23.28], [4.88, 7.625, 23.281], [6.628, 6.478, 23.705], [-0.246, 2.228, 19.491], [1.561, 2.836, 14.309], [1.399, 4.661, 18.045], [10.131, 1.227, 23.706], [1.381, 2.376, 23.278], [8.667, 6.945, 19.134], [6.729, 10.159, 20.035], [1.453, 9.04, 19.532], [6.629, 5.041, 22.18], [6.83, 2.28, 18.929], [10.131, 5.04, 22.18], [0.799, 1.663, 15.59], [6.755, 4.812, 19.895], [2.959, 6.968, 16.443], [8.253, 8.811, 19.594], [1.383, 6.154, 21.889], [10.106, 5.808, 18.368], [3.126, 8.918, 23.65], [8.379, 3.629, 21.697], [2.88, 6.203, 18.287], [4.469, 3.106, 17.422], [5.012, 3.035, 15.752], [3.757, 8.458, 14.156], [8.245, 3.554, 15.643], [0.433, 4.41, 14.783], [2.375, 8.105, 15.259], [5.922, 4.271, 15.018], [6.541, 6.151, 18.678], [8.866, 4.234, 17.876], [8.753, 1.26, 16.808], [8.444, 8.46, 12.933], [5.588, 6.24, 13.62], [5.109, 10.286, 17.859], [0.018, 6.125, 14.925], [4.378, 5.367, 11.719], [10.158, 6.697, 16.555], [6.858, 8.133, 14.705], [3.048, 0.924, 17.21], [3.437, 2.634, 14.997], [7.133, 6.31, 17.057]]}, "run_times": ["melt and quench of 2 cells with the learned potential PET-MAD, 64 runs (164 atoms): 3,518 to 6,139 s each on 4 vCPUs (AMD EPYC).", "r²SCAN relaxation, 128 runs (164 atoms): 112 to 991 s each on 16 vCPUs (AMD EPYC, Intel Xeon).", "HSE06 single point, 4 runs (164 atoms): 433 to 729 s each on 16 vCPUs (AMD EPYC, Intel Xeon)."]}